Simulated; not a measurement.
{"step": "Ru(PhEt)(chd)* → Ru(chd)* + PhEt*", "covered_by": "O*, 8 in the cell, or 5.0 a nm²", "abbreviations": {"PhEt": "ethylbenzene, C8H10", "chd": "1,3-cyclohexadiene, C6H8"}, "face": "Ru(0001)", "about": "Part of a network of reactions for the thermal atomic layer deposition of Ru on itself. The slab was cut from the crystal at rev-vdW-DF2's lattice (a = 2.711, c = 4.276 Å), and is 6.4 Å thick, with its lowest 50% of atoms held. In rev-vdW-DF2's tests of this slab with Cl, CO and an adatom, a finer k-mesh than the energies' moved an energy of adsorption by up to 0.01 eV (0.5%), a wider cell (where the site was the same) by 0.01 eV (0.6%), and more held layers by 0.07 eV (3.3%), where the percentages are of those energies' mean size.", "method": "Plane-wave PAW DFT in our DFT code. rev-vdW-DF2 made the structures and vibrations, from starts that learned potentials proposed, and r²SCAN+rVV10, optB88-vdW and RPBE are single points on those structures. optB88-vdW is close kin to rev-vdW-DF2, so their agreement shows little. RPBE has no dispersion, so it binds large fragments too weakly, to the slab and to each other. A star marks what is adsorbed. Energies are electronic, with no zero-point energy unless they say so. PET-MAD ran with D3 dispersion. The slab is Ru100, with its lowest 50 atoms held, in a cell of 1.59 nm² by 27.5 Å, with a dipole correction. Its k-mesh is 2×2 shifted for structures and 3×3 shifted for energies, which are extrapolated from a Gaussian smearing of 0.2 eV. Each energy had a search for lower electronic states. rev-vdW-DF2's also tested for a magnet, and the other methods have spin only where it found one. In a bond or a structure the slab's atoms are marked (s) and the layer's (l), and z is from the slab's highest atom under the layer alone. Atoms count as bonded within 1.22 times the sum of their covalent radii plus 0.1 Å, and hollows of different stacking aren't told apart. Wavenumbers are with the slab held still, so by the reduced mass the stretch of a bond to one of its atoms is too low, by up to about half where that atom is much the lighter. The layer is held still too, so the stretch of a heavy atom's bond to one of its light atoms can be several times too low. The layer's copies are spectators, and whatever the equation names is added to them. Every structure has that same count, which stay whole on the slab but are arranged anew, and its energy is taken against the layer alone, as its own search arranged it, which needn't be the lowest way. What is added can squeeze the spectators into the rest of a small cell, which can cost more than on a wide face at this coverage. Only a metal atom that is added, bare or in a complex, may bond to spectators, and not if one of its ligands is their like. Any other bond to one counts as another species, and so as another step. Whether such a layer would form, or last at a process's temperature, isn't tested here. Each reactant and product is at its lowest found, in a cell of its own with the whole layer. But Ru(PhEt)(chd)* was sought by landing the free molecule, so a lower form may lie behind a barrier. A path may pass through such a form, and the values still count from the given one.", "the_layer_alone_in_rev-vdW-DF2": {"copies_by_their_bonds": {"O to 3 Ru": 8}}, "search": "The learned potential PET-MAD began 64 scans, tried tops in 96 further arrangements of the spectators, and refined the lowest. DFT tried 2 of its lowest paths, and a lower one may exist. Moves between sites, of the spectators too, are taken to be faster than the step.", "known_errors": ["Against 15 barriers of small molecules on Ru, Rh, Ir and NiAl, derived from measurements (three are those of functionals that match molecular beams, one of them RPBE), the mean absolute error was 0.41 eV (46% of the mean size) in rev-vdW-DF2, 0.50 (55%) in r²SCAN+rVV10, 0.35 (39%) in optB88-vdW and 0.16 (18%) in RPBE. On average rev-vdW-DF2 put the 7 from the gas 0.56 eV (77%) too low, the 5 splittings on the surface 0.29 eV (31%) too low and the 3 recombinations 0.28 eV (22%) too high. In rev-vdW-DF2, 29 differences between them of over 0.2 eV (0.87 on average) were 58% off, and 86% had the right sign. So rev-vdW-DF2 missed our pass mark (0.2 eV and 25%, with differences under 50% off and 85% right in sign). RPBE met it. Trends between faces are barely tested. No measured case had a halogen, a precursor or a large ligand, or was on Mo or a silicide.", "In all 26 whole reactions that were checked against tabulated enthalpies (of metal halides, carbonyls and RuO₄), all four methods put the way from the gaseous precursor to the film too far uphill, by a mean 1.6 to 1.9 eV a molecule (47% to 57% of the mean size). Their spread doesn't show this error, and how it's shared among the steps is unknown.", "That check is of clean faces. Among spectators only two values were checked, water's binding among O on Ru and CO's barrier to burning among O on Rh (with 0.44 of a layer, against the measured 0.5), and the mean absolute error was 0.18 eV (20% of the mean size) in rev-vdW-DF2, 0.33 (37%) in r²SCAN+rVV10, 0.18 (21%) in optB88-vdW and 0.27 (30%) in RPBE. These are too few for a pass.", "A lower arrangement may exist. A fragment that is no step's reactant has seldom had such a start.", "Of 161 random states and tops on covered faces, a search twice as long from another seed found one lower by over 0.1 eV for 29 (18%), by 1.12 eV at most, and only a higher one for 25. It found one for 1 of the 2 that had none.", "In 14 random cases with no spin in the narrower cells, VASP's r²SCAN+rVV10 gave the saddles' heights over their two ends within 0.008 eV of this program's on average (1.0% of their mean size), and 0.04 eV at worst."], "outcome": "The top is a saddle that was converged on DFT's forces, with a negative curvature along its mode. DFT relaxations from its two sides gave the structures before and after it. Those could stop at 0.05 eV/Å, so either may be a shelf and no true minimum. It's the highest point of a path of several stages, not all of which DFT followed. The saddle's mode hardly changes the reacting Ru–C distance, so it's mainly another motion, such as a turn, a slide or an approach to the slab.", "top_above_the_reactants_eV": {"covered": {"rev-vdW-DF2": 1.1, "r²SCAN+rVV10": 1.09, "optB88-vdW": 1.07, "RPBE": 1.41, "range": "0.34 eV, 29% of their mean size (0.03 eV without RPBE)"}}, "top_above_the_free_molecule_eV": {"covered": {"rev-vdW-DF2": -0.72, "r²SCAN+rVV10": -1.13, "optB88-vdW": -0.69, "RPBE": 2.03, "range": "3.16 eV, 277% of their mean size (0.44 eV without RPBE)", "signs": "differ, but only by RPBE's"}}, "rates": {"about": "By transition-state theory, at kT/h over the highest in free energy of the top and the two sides, with no tunnelling, diffusion or count of equivalent paths. Where two fragments meet, a constant is per site, and is to be multiplied by both coverages. The adsorbate's atoms vibrate harmonically on a rigid slab, with imaginary modes and those under 50 cm⁻¹ raised to that, which understates the entropy of what is loosely bound. They leave out the layer's own vibrations and the entropy of its arrangements. The products apart have no energy here, so no rise to them is counted.", "°C": [200, 300, 400], "forward": {"rev-vdW-DF2_zero_point_change_to_the_top_eV": -0.1, "rev-vdW-DF2_prefactor_over_the_top_at_300_°C_per_s": "5.9e+12", "log10_rate_constant_per_s": {"rev-vdW-DF2": [2.0, 3.9, 5.3], "r²SCAN+rVV10": [2.2, 4.0, 5.4], "optB88-vdW": [2.3, 4.2, 5.5], "RPBE": [-1.2, 1.2, 3.0], "range": [3.5, 3.0, 2.5], "range_without_RPBE": [0.3, 0.3, 0.2]}}, "from_the_gas": {"about": "Of an ideal gas that is trapped at every collision, and then either leaves or takes this step, on 15 sites a nm². It assumes a free way to where the path begins, which may be a ready hole in the layer, so the real chance may be orders of magnitude lower.", "collisions_per_site_and_s_at_10_Pa": [4800.0, 4300.0, 4000.0], "log10_chance_per_collision_if_the_way_in_is_free": {"rev-vdW-DF2": [0.0, 0.0, -0.1], "r²SCAN+rVV10": [0.0, 0.0, 0.0], "optB88-vdW": [0.0, 0.0, -0.2], "RPBE": [-26.3, -22.6, -20.0], "range": [26.3, 22.6, 20.0], "range_without_RPBE": [0.0, 0.0, 0.2]}}}, "in_rev-vdW-DF2": {"apart": {"Ru(PhEt)(chd)*": "C to 1 Ru (×3)"}, "along_the_path": {"before": {"eV_against_the_top_on_the_structures_mesh": -0.03, "parting_Ru1–C12_Å": 2.09, "bonded": "H to 1 Ru; C to 1 Ru (×3)"}, "top": {"eV_against_the_top_on_the_structures_mesh": 0.0, "parting_Ru1–C12_Å": 2.16, "bonded": "H to 1 Ru; C to 1 Ru (×4)"}, "after": {"eV_against_the_top_on_the_structures_mesh": -2.37, "parting_Ru1–C12_Å": 4.1, "bonded": "Ru to 3 Ru; H to 1 Ru; C to 1 Ru (×3); Ru to a spectator's O"}}, "at_the_top": {"bonds_to_the_slab_Å": {"H8–Ru(s)": [1.91], "C10–Ru(s)": [2.23], "C14–Ru(s)": [2.13], "C16–Ru(s)": [2.54], "C18–Ru(s)": [2.18]}, "own_bonds_Å": {"C2–C6": 1.53, "C6–H8": 1.16, "C6–C9": 1.51, "C9–C10": 1.45, "Ru1–C12": 2.16, "C10–C12": 1.43, "Ru1–H13": 1.94, "C12–H13": 1.16, "Ru1–C14": 2.39, "C12–C14": 1.45, "C14–C16": 1.45, "C9–C18": 1.44, "C16–C18": 1.44, "Ru1–C20": 2.09, "Ru1–C22": 2.09, "C20–C22": 1.44, "Ru1–C24": 2.15, "C22–C24": 1.43, "C24–C26": 1.51, "C26–C29": 1.54, "Ru1–C32": 2.14, "C20–C32": 1.43, "C29–C32": 1.51}, "bader_charge_e": 0.12, "bader_charges_e": {"Ru1": 0.49, "C2": 0.03, "C6": 0.01, "C9": -0.06, "C10": -0.1, "C12": -0.2, "C14": -0.19, "C16": -0.11, "C18": -0.11, "C20": -0.11, "C22": -0.11, "C24": -0.08, "C26": 0.05, "C29": 0.05, "C32": -0.07}, "work_function_eV": {"the_layer_alone": 5.69, "with_it": 4.26}, "moment_of_the_cell_μB": 0.27, "wavenumbers_cm-1": "38i 35 44 53 57 73 83 106 122 134 150 175 197 204 247 256 275 359 382 386 421 451 456 486 505 530 564 576 591 611 687 720 733 759 762 790 807 810 818 833 843 848 874 902 908 944 969 974 990 992 994 1026 1044 1051 1098 1108 1120 1145 1157 1188 1216 1230 1250 1260 1294 1304 1315 1339 1354 1364 1369 1379 1398 1402 1402 1425 1430 1432 1438 1442 1466 2275 2331 2661 2892 2904 2945 2947 2960 2967 2978 3018 3033 3039 3046 3060 3070 3078 3082", "to_the_nearest_spectators_Å": ["H27–O(l) 2.46", "H19–O(l) 2.60", "H5–O(l) 2.67"]}}, "notes": ["The clean face's top is no saddle.", "In RPBE the reactant lies above the free molecule at this structure, so barriers and rates from that state mean little there."], "doubts": ["The barrier to getting through the layer from the gas has no estimate here, and may be what limits this step."], "run_times": ["a search for a fragment's layers with the learned potential PET-MAD (137 atoms): 3,325 s on 16 vCPUs (AMD EPYC).", "anneals by molecular dynamics, and relaxations with a learned potential, and not DFT (108 atoms): 91 s on one shared H100.", "relaxations with a learned potential, and not DFT (108 atoms): 1 s on one shared H100.", "rev-vdW-DF2 relaxation of a slab in our DFT code, 4 runs (108 atoms): 76 to 169 s each on 16 vCPUs (AMD EPYC).", "rev-vdW-DF2 single point on a slab in our DFT code, with a search for lower electronic states, 4 runs (108 to 141 atoms): 48 to 2,032 s each on 16 vCPUs (AMD EPYC).", "a search for a fragment's poses with the learned potential PET-MAD (133 atoms): 677 s on 16 vCPUs (AMD EPYC).", "a search for a step's saddles with the learned potential PET-MAD, 2 runs (133 to 141 atoms): 4,969 to 5,805 s each on 16 vCPUs (AMD EPYC).", "a search for a fragment's poses among spectators with the learned potential PET-MAD (141 atoms): 672 s on 16 vCPUs (Intel Xeon).", "rev-vdW-DF2 search for a saddle and its ends in our DFT code, with the learned potential PET-MAD choosing the steps (141 atoms): 9,618 s on 16 vCPUs (Intel Xeon).", "r²SCAN+rVV10 single point on a slab in our DFT code, with a search for lower electronic states (108 atoms): 284 s on 16 vCPUs (AMD EPYC).", "optB88-vdW single point on a slab in our DFT code, with a search for lower electronic states (108 atoms): 93 s on 16 vCPUs (AMD EPYC).", "RPBE single point on a slab in our DFT code, with a search for lower electronic states (108 atoms): 75 s on 16 vCPUs (AMD EPYC).", "r²SCAN+rVV10 single point on a slab in our DFT code, with a search for lower electronic states (141 atoms): 791 s on 32 vCPUs (Intel Xeon).", "optB88-vdW single point on a slab in our DFT code, with a search for lower electronic states (141 atoms): 631 s on 32 vCPUs (Intel Xeon).", "RPBE single point on a slab in our DFT code, with a search for lower electronic states (141 atoms): 708 s on 32 vCPUs (Intel Xeon).", "rev-vdW-DF2 force constants of an adsorbate by finite differences in our DFT code, 6 runs (141 atoms): 1,476 to 3,548 s each on 16 vCPUs (AMD EPYC, Intel Xeon)."]}